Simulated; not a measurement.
{"formula": "YZn3P3", "space_group": "P6_3/mmc", "property": "electric field gradients and quadrupole couplings", "method": {"name": "r²SCAN", "program": "dft", "known_error": "In our tests on 74 crystals, 83 quadrupole couplings of various elements lay typically 10% from the measured ones, and within 25% four times in five, though small ones can be far off."}, "notes": ["The gradients are for atoms at rest. Vzz is the tensor's principal value of largest size. A coupling is the size of eQVzz/h, for the isotope's tabulated quadrupole moment Q (Stone, IAEA, INDC(NDS)-0833, 2021). A site's number counts its element's sites in the structure's order."], "caution": "The crystal's structure or ground state is in some doubt; see the notes after the results.", "structure": {"cell": {"a": 3.972, "c": 19.798}, "sites": [["Y", "2a", 0, 0, 0], ["Zn", "2c", "1/3", "2/3", 0.25], ["Zn", "4f", "1/3", "2/3", 0.629], ["P", "2d", "1/3", "2/3", 0.75], ["P", "4f", "1/3", "2/3", 0.0848]], "relaxed_in": "r²SCAN", "starting_structure": "a calculated one from the Materials Project"}, "values": {"sites": {"Y": {"Vzz_1e21_V_per_m2": 1.89, "asymmetry": 0.0}, "Zn1": {"Vzz_1e21_V_per_m2": 15.2, "asymmetry": 0.0, "Vzz_axis": "along c", "isotope": "67Zn", "quadrupole_coupling_size_MHz": 45.0, "highest_NQR_line_MHz": 13.5}, "Zn2": {"Vzz_1e21_V_per_m2": -0.94, "asymmetry": 0.0, "Vzz_axis": "along c (towards a neighbouring P)", "isotope": "67Zn", "quadrupole_coupling_size_MHz": 2.76, "highest_NQR_line_MHz": 0.829}, "P1": {"Vzz_1e21_V_per_m2": 3.41, "asymmetry": 0.0}, "P2": {"Vzz_1e21_V_per_m2": -2.19, "asymmetry": 0.0}}}, "ground_state": {"method": "r²SCAN", "program": "dft", "energy_above_hull_meV_per_atom": 0, "magnetic_order": "none"}, "notes_on_the_results": {"notes": ["The remaining notes are on the crystal's structure and ground state.", "In r²SCAN, a gap as narrow as this crystal's is often half the real one, or less."]}, "run_times": {"this_property": ["r²SCAN single point with electric field gradients (14 atoms, 200 k-points): 16 s on 4 vCPUs (AMD EPYC)."]}}